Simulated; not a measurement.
{"formula": "MgNiAl4O8", "space_group": "R3m", "property": "electric field gradients and quadrupole couplings", "method": {"name": "r²SCAN+U (U = 2.4 eV on Ni)", "program": "our DFT code", "known_error": "In our tests on 74 crystals, none a known magnet or with a U, 83 quadrupole couplings lay typically 10% from the measured ones, but small ones can be far off, and in four salts with nearly degenerate d orbitals Fe's Mössbauer splittings were mostly 1.6 to 3 times too large."}, "notes": ["The gradients are for atoms at rest. Vzz is the tensor's principal value of largest size. A coupling is the size of eQVzz/h, for the isotope's tabulated quadrupole moment Q (Stone, IAEA, INDC(NDS)-0833, 2021). A site's number counts its element's sites in the structure's order.", "The gradient at Ni is less sure than the known error says. In our repeats of gradients over 0.3 × 10²¹ V/m² that passed our other checks, our DFT code's and VASP's sizes differed by over a quarter at 17 of 48 sites of Ni and 12 of 44 of Ir, against 4% of all others.", "The gradients are those of the magnetic state, whose order, uneven filling of the orbitals or slight distortion can give a site a gradient or an asymmetry that the structure's symmetry forbids. Where it makes a site's atoms differ, the largest is given. An NQR line leaves out the hyperfine field of that order, which would split it.", "The remaining notes are on the crystal's structure and ground state.", "In our tests on oxides of divalent Mn or Ni, the gap in r²SCAN with a U was mostly too narrow, by up to 1.8 eV.", "r²SCAN+U can choose the wrong magnetic order, or give one to a crystal that really has none."], "values": {"sites": {"Mg": {"Vzz_1e21_V_per_m2": -0.197, "asymmetry": 0.0, "isotope": "25Mg", "quadrupole_coupling_size_MHz": 0.946, "highest_NQR_line_MHz": 0.284}, "Ni": {"Vzz_1e21_V_per_m2": -0.031, "asymmetry": 0.0, "isotope": "61Ni", "quadrupole_coupling_size_MHz": 0.122, "highest_NQR_line_MHz": 0.061}, "Al1": {"Vzz_1e21_V_per_m2": 0.38, "asymmetry": 0.0, "Vzz_axis": "along c (towards a neighbouring O)", "isotope": "27Al", "quadrupole_coupling_size_MHz": 1.36, "highest_NQR_line_MHz": 0.408}, "Al2": {"Vzz_1e21_V_per_m2": 1.29, "asymmetry": 0.39, "Vzz_axis": "towards a neighbouring O", "isotope": "27Al", "quadrupole_coupling_size_MHz": 4.56, "highest_NQR_line_MHz": 1.33}, "O1": {"Vzz_1e21_V_per_m2": -1.12, "asymmetry": 0.0, "isotope": "17O", "quadrupole_coupling_size_MHz": 0.696, "highest_NQR_line_MHz": 0.209}, "O2": {"Vzz_1e21_V_per_m2": 4.37, "asymmetry": 0.0, "isotope": "17O", "quadrupole_coupling_size_MHz": 2.7, "highest_NQR_line_MHz": 0.811}, "O3": {"Vzz_1e21_V_per_m2": 4.0, "asymmetry": 0.4, "isotope": "17O", "quadrupole_coupling_size_MHz": 2.48, "highest_NQR_line_MHz": 0.721}, "O4": {"Vzz_1e21_V_per_m2": -1.32, "asymmetry": 0.47, "isotope": "17O", "quadrupole_coupling_size_MHz": 0.819, "highest_NQR_line_MHz": 0.236}}}, "structure": {"cell": {"a": 5.691, "c": 14.063}, "sites": [["Mg", "3a", 0, 0, 0], ["Ni", "3a", 0, 0, 0.3759], ["Al", "3a", 0, 0, 0.7565], ["Al", "9b", 0.1624, 0.8376, 0.2114], ["O", "3a", 0, 0, 0.1376], ["O", "3a", 0, 0, 0.6229], ["O", "9b", 0.1612, 0.8388, 0.4693], ["O", "9b", 0.1797, 0.8203, 0.9494]], "relaxed_in": "r²SCAN+U (U = 2.4 eV on Ni)", "starting_structure": "a calculated one from the Alexandria database"}, "ground_state": {"method": "r²SCAN+U", "program": "our DFT code", "energy_above_hull_meV_per_atom": 36, "magnetic_order": "antiferromagnetic"}, "notes_on_the_results": {"notes": ["By Löwdin's projections, Al1's p orbital along the axis of Vzz holds 0.39 electrons, and the two across it 0.39 each on average; Al2's p orbital along the axis of Vzz holds 0.42 electrons, and the two across it 0.44 each on average. These counts move charge from anions to cations, so they compare only between sites with like neighbours, and to about 0.03 electron. In our tests an imbalance of under 0.2 electron followed the gradient poorly."]}, "run_times": {"this_property": ["Our DFT code, r²SCAN+U single point with electric field gradients (28 atoms, 200 k-points, spin-polarised): 29 s on 16 vCPUs (AMD EPYC).", "Our DFT code, r²SCAN+U single point (28 atoms, 200 k-points, spin-polarised): 43 s on 16 vCPUs (AMD EPYC).", "Together these used 19 vCPU-minutes."]}}